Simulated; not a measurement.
{"formula": "C17H18N2OS", "space_group": "P-1", "property": "band gap", "method": {"name": "HSE06, without phonons or spin–orbit coupling, but for the values that name the coupling", "program": "dft", "known_error": ""}, "notes": ["Coordinates of k are in the reciprocal axes of the conventional cell."], "caution": "The crystal's structure or ground state is in some doubt; see the notes after the results.", "values": {"band_gap_eV": 3.83, "gap_type": "indirect, but nearly direct", "valence_top_at": "Γ", "conduction_bottom_at": "zone-boundary point k = (−0.5, 0.5, 0.5)", "least_direct_gap_eV": 3.84, "least_direct_gap_at": "zone-boundary point k = (−0.5, 0.5, 0.5)", "band_gap_with_spin_orbit_eV": 3.83}, "structure": {"cell": {"a": 7.107, "b": 8.947, "c": 12.67, "alpha": 98.11, "beta": 107.35, "gamma": 96.71}, "sites": [["C", "2i", 0.0091, 0.0642, 0.3262], ["C", "2i", 0.0299, 0.223, 0.3289], ["C", "2i", 0.0805, 0.6875, 0.6214], ["C", "2i", 0.1315, 1.0018, 0.6301], ["C", "2i", 0.1269, 0.4759, 0.8996], ["C", "2i", 0.1614, 0.2943, 0.2715], ["C", "2i", 0.1339, 0.3328, 0.9296], ["C", "2i", 0.1406, -0.0311, 0.2837], ["C", "2i", 0.2203, 0.756, 0.5785], ["C", "2i", 0.2468, 0.9137, 0.5842], ["C", "2i", 0.2711, 0.5377, 0.8575], ["C", "2i", 0.2832, 0.2501, 0.9185], ["C", "2i", 0.2899, 0.0987, 0.956], ["C", "2i", 0.4129, 0.7792, 0.1397], ["C", "2i", 0.418, 0.4542, 0.8434], ["C", "2i", 0.4281, 0.3102, 0.8736], ["C", "2i", 0.4413, 0.5082, 0.3063], ["H", "2i", 0.0101, 0.5391, 0.909], ["H", "2i", 0.0224, 0.2833, 0.963], ["H", "2i", 0.0616, 0.5647, 0.6191], ["H", "2i", 0.1497, 0.124, 0.6311], ["H", "2i", 0.1215, 0.8543, 0.303], ["H", "2i", 0.1081, -0.0413, 0.193], ["H", "2i", 0.1627, 0.0665, 0.9841], ["H", "2i", 0.2706, 0.6497, 0.8342], ["H", "2i", 0.2897, 0.0076, 0.8885], ["H", "2i", 0.2981, 0.021, 0.3223], ["H", "2i", 0.3081, 0.6871, 0.5411], ["H", "2i", 0.3346, 0.3822, 0.151], ["H", "2i", 0.3181, 0.4382, 0.4204], ["H", "2i", 0.3055, 0.7161, 0.17], ["H", "2i", 0.3319, 0.8093, 0.0597], ["H", "2i", 0.3547, 0.969, 0.5507], ["H", "2i", 0.426, 0.1034, 0.0263], ["H", "2i", 0.4791, 0.8867, 0.1996], ["O", "2i", 0.1467, 0.2443, 0.1733], ["N", "2i", 0.297, 0.4211, 0.3357], ["N", "2i", 0.4362, 0.4757, 0.1994], ["S", "2i", 0.3915, 0.3555, 0.595]], "relaxed_in": "r²SCAN+rVV10", "starting_structure": "a measured one from the Crystallography Open Database"}, "ground_state": {"method": "r²SCAN+rVV10", "program": "dft", "energy_above_hull_meV_per_atom": 147, "band_gap_eV": 2.97, "magnetic_order": "none"}, "notes_on_the_results": {"notes": ["Spin–orbit coupling doesn't change the gap in r²SCAN on this structure, and so is taken not to change HSE06's.", "The remaining notes are on the crystal's structure and ground state.", "The crystal's relaxation moved far from the starting structure.", "Its volume ends 7% smaller than in the measured structure from which it began. The calculation leaves out thermal and zero-point expansion."]}, "run_times": {"this_property": ["HSE06 single point with band energies (78 atoms, 12 k-points, bands at 6 k-points): 47 s on 32 vCPUs (Intel Xeon).", "r²SCAN single point, 2 runs (78 atoms): 6 s (18 k-points) and 58 s (72 k-points) on 16 vCPUs.", "r²SCAN single point with band energies, 2 runs (78 atoms, 18 k-points): 16 s (bands at 14 k-points) and 37 s (bands at 67 k-points) on 16 vCPUs (Intel Xeon).", "r²SCAN+SOC single point with band energies (78 atoms, 18 k-points, with a search for the band edges over many further k-points): 73 s on 16 vCPUs (Intel Xeon).", "Together these used 76 vCPU-minutes.", "Of these, the runs added for a study of the band edges with spin–orbit coupling (methods run: r²SCAN, r²SCAN+SOC) used 51 vCPU-minutes.", "A calculation may also rest on runs that weren't added for it."]}}